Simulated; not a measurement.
{"formula": "TaNbFe4", "space_group": "F-43m", "property": "relaxed structure and formation energy", "method": {"name": "r²SCAN", "program": "dft", "known_error": "On magnetic metals in our tests, it missed measured formation enthalpies by 0.08 eV per atom and volumes by 2% on average. Its competing phases and elements may have used any of our builds. Put on one zero, their energies agreed within 0.13 meV per atom in nine of ten, but about one magnetic run in fifty ended in another state."}, "notes": ["A learned potential took the relaxation's first steps, and DFT finished it. No distortion of lower symmetry was looked for, except any that an order of spins or orbitals brings, so the crystal may be unstable against one.", "The values with spin–orbit coupling rest on a further run, with no atom moved and the spins started along c. All the others leave it out.", "The hull is built from a list of measured and predicted phases of these elements, in the same method. Most of those were relaxed by a learned potential and then loosely by DFT, which in a few left the potential's cell as it was.", "In our tests the cohesive energies of 22 transition metals missed by 0.4 eV per atom on average, and a compound carries its elements' errors in proportion.", "The states at the Fermi level are averaged over about 0.1 eV.", "The formation energy is relative to bcc Ta, bcc Nb and ferromagnetic bcc Fe.", "Our list of phases has no other structure of this formula, so none was compared.", "r²SCAN puts the magnetic metals Cr, Fe and Co too low in energy beside many of their compounds, so one that has been made can seem unstable, most of all where that element is among its competing phases. In our tests, the formation energies of CoSb, Co₂P, Zr₂Co, HfCo₂, FeGe, FeSi and Cr₃Si lay about 0.1 to 0.2 eV per atom above measured ones, but those of Pt's alloys with Cr or Fe (CrPt₃, FePt, FePt₃ and Fe₃Pt) lay about as far below.", "r²SCAN can give a metal moments that are too large, or that the real one lacks, and can choose the wrong order."], "values": {"formation_energy_eV_per_atom": -0.049, "energy_above_hull_meV_per_atom": 6, "cohesive_energy_eV_per_atom": 5.56, "band_gap_eV": 0.0, "states_at_fermi_level_per_eV_per_atom": 1.04, "unenhanced_sommerfeld_coefficient_mJ_per_K2_per_mol_of_atoms": 2.46, "density_g_per_cm3": 10.17, "volume_Å3_per_atom": 13.53, "magnetic_order": "ferromagnetic", "kind_of_order_is_decided_in_this_method": true, "net_moment_μB_per_formula_unit": 8.68, "formation_energy_with_spin_orbit_eV_per_atom": -0.053, "band_gap_with_spin_orbit_eV": 0.0, "states_at_fermi_level_with_spin_orbit_per_eV_per_atom": 0.98, "dimensions_of_bonding": 3, "is_polar": false, "nearest_neighbours_Å": {"Fe–Fe": 2.43, "Nb–Fe": 2.85, "Ta–Fe": 2.85}, "neighbours": {"Ta": "12 Fe at 2.85 Å and 4 Nb at 2.98 Å", "Nb": "12 Fe at 2.85 Å and 4 Ta at 2.98 Å", "Fe": "6 Fe at 2.43 Å, 3 Nb at 2.85 Å and 3 Ta at 2.85 Å [icosahedron]"}, "lowest_mixture_of_other_formulas": [{"formula": "TaFe2", "space_group": "P6_3/mmc", "share_of_atoms": 0.5, "formation_energy_eV_per_atom": -0.083, "structure_is_from": "the Materials Project"}, {"formula": "Nb6Fe7", "space_group": "R-3m", "share_of_atoms": 0.283, "formation_energy_eV_per_atom": -0.033, "structure_is_from": "the Materials Project"}, {"formula": "NbFe5", "space_group": "F-43m", "share_of_atoms": 0.217, "formation_energy_eV_per_atom": -0.019, "structure_is_from": "Alexandria"}], "energy_above_that_mixture_meV_per_atom": 6}, "structure": {"cell": {"a": 6.874}, "sites": [["Ta", "4a", 0, 0, 0], ["Nb", "4c", 0.25, 0.25, 0.25], ["Fe", "16e", 0.6249, 0.6249, 0.6249]], "relaxed_in": "r²SCAN", "before_relaxation": {"source": "a calculated one from the Alexandria database", "space_group": "F-43m", "cell": {"a": 6.813}, "sites": [["Ta", "4a", 0, 0, 0], ["Nb", "4c", 0.25, 0.25, 0.25], ["Fe", "16e", 0.6252, 0.6252, 0.6252]]}}, "notes_on_the_results": {"notes": ["The relaxed crystal is itself among the listed phases, one from Alexandria."]}, "run_times": {"relaxation_and_ground_state": ["The learned potential PET-OMat, first guess at the structure, which DFT may not use (6 atoms): 9 s on 4 vCPUs (AMD EPYC).", "r²SCAN single point, 10 runs: from 6 s (6 atoms, 5×5×5 k-mesh, spin-polarised) to 35 s (12 atoms, 256 k-points, spin-polarised, light settings) on 4 vCPUs (AMD EPYC), summing to 3.3 min.", "r²SCAN single point (12 atoms, 500 k-points, spin-polarised): 14 s on 16 vCPUs (AMD EPYC).", "r²SCAN relaxation (6 atoms, 8×8×8 k-mesh, spin-polarised, 4 steps): 19 s on 4 vCPUs (AMD EPYC).", "r²SCAN relaxation, 2 runs (spin-polarised, 6 steps): 16 s (6 atoms, 8×8×8 k-mesh) and 18 s (12 atoms, 256 k-points) on 16 vCPUs (AMD EPYC).", "r²SCAN single point with band energies (6 atoms, 10×10×10 k-mesh, bands at 108 k-points, spin-polarised): 28 s on 4 vCPUs (AMD EPYC).", "r²SCAN single point with density of states (6 atoms, 6×6×6 k-mesh, 12×12×12 k-mesh for the density of states, spin-polarised): 15 s on 4 vCPUs (AMD EPYC).", "r²SCAN+SOC single point with density of states (6 atoms, 6×6×6 k-mesh, 12×12×12 k-mesh for the density of states): 23 s on 16 vCPUs (AMD EPYC).", "Together these used 37 vCPU-minutes."]}}